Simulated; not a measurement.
{"step": "Si• + H₂O → Si–OH + H", "site": "a dangling bond on Si, backed by two N and one O", "place": "3.5 Å into the amorphous Si₂N₂O from interface 1, Si(001) under Si₂N₂O", "stack": "Si₂N₂O on Si(001)", "series": ["a molecule that passivates one dangling bond and frees an H atom (at H178, a dangling bond on Si, backed by two N and one O) in a stack of Si₂N₂O on Si(001), by the molecule", "the step X• + H₂O → X–OH + H (X is the site's own atom), at the dangling bonds in a stack of Si₂N₂O on Si(001)"], "model": "The clean cell has 244 atoms and is 11.5 × 11.5 Å in the plane. It repeats 18 Å of Si and 10 Å of amorphous Si₂N₂O, with no vacuum. In the plane the Si has r²SCAN's lattice constant (a = 5.444 Å). The film is one small, fully bonded network of about 2.9 g/cm³, which stands in for the glass. The channel's atoms with one, two and three bonds to O or N number 2, 6 and 1 at interface 1, and 2, 6 and 1 at interface 2. The cell is one of 48 networks that were annealed by switching bonds under a model of springs, with eight H atoms on chosen sorts of site. The learned potential PET-MAD relaxed the lowest, and r²SCAN chose among eight for a low energy, a clean gap, a small field in the channel and a usual density. The first choice broke bonds as it aged, and this is a later one. The cell was aged until 47 anneals and pushes with PET-MAD proposed nothing that r²SCAN put 0.01 eV lower. r²SCAN then relaxed its atoms and its period. A real interface has many local structures, and this is only one.", "method": "Plane-wave PAW DFT in our DFT code, with waves that fade out about a cutoff of 510 eV and end at 561, the one k-point (¼, ¼, ¼) and 0.01 eV of Gaussian smearing. A model of springs sketched routes for this step, with its possible partners and the sides from which they meet. A learned potential followed those, and proposed 3 routes. The meta-GGA r²SCAN took a single point at each one's top, and relaxed the ends of each, with all atoms free in a fixed lattice. It ran a climbing-image nudged elastic band of five inner images on 2 of them, and the one with about the lowest top is given, with a preference for the named bonds and for low ends. The screened hybrid HSE06 then relaxed that route's ends and band again. The values in the double range-separated hybrid HISS and the long-range corrected hybrid LC-ωPBE are single points on HSE06's structures. The values in r²SCAN+rVV10 and the GGA RPBE are single points on r²SCAN's structures. The periodic images of each stage's fitted dipole are removed by this study's own model of layered dielectrics. Every functional's start, top and end were solved with a search for lower electronic states. This is one step at one site of one model, and another mechanism can be lower. The energies have no vibrations, tunnelling or temperature.", "known_errors": "Against 10 measured activation energies of H₂'s reaction with dangling bonds and of the H's loss, with zero-point terms, HSE06 was 0.35 eV off on average (16% of their size). That missed our marks, but beat predicting no change between like cases. The others' mean misses were: HISS 0.36 eV (17%), r²SCAN 0.39 eV (18%). At the Si and Ge of a channel, its barriers counted from H₂ in the gas were on average 0.33 eV too low (21%), and its energies to free an H atom 0.48 eV too high (18%). Some of the measured barriers count from H₂ dissolved in the oxide, which could move that first error by 0.1 eV (6%) either way. Those are all in Si, SiGe, SiC or SiO₂, and no other material's, passivant's or step's energy was checked. In 162 cases drawn at random, a wider search from another seed found a top over 0.1 eV lower in r²SCAN for 11, by up to 1.05 eV (65% of its barrier). In 124 cases, VASP's r²SCAN barrier on the same structures differed by 0.01 eV on average (0.9%). A site alone was relaxed once from the clean stack's structure, with no search for lower forms. ", "notes": ["In HSE06 and r²SCAN the H that is given off ends bonded to Si197, and not as a free atom."], "conventions": "The reaction energy is the end's less the start's. Each is this route's own local minimum, with the reactants or the products side by side, and their lowest form can lie well under it. Atoms keep their numbers in the clean stack, but for added ones and the site's own H, which follow those, and z runs across the layers. Each near atom is given in one periodic image, so a bond may cross the cell's edge. An IAO charge is an atom's charge in our DFT code's intrinsic atomic orbitals.", "bonds_in_HSE06": {"broken": ["O245–H247"], "formed": ["Si177–O245", "Si197–H247"]}, "barrier_eV": {"HSE06": 1.18, "HISS": 1.27, "LC-ωPBE": 1.2, "r²SCAN": 1.12, "r²SCAN+rVV10": 1.13, "RPBE": 1.11}, "reverse_barrier_eV": {"HSE06": 1.25, "HISS": 1.34, "LC-ωPBE": 1.22, "r²SCAN": 1.26, "r²SCAN+rVV10": 1.23, "RPBE": 1.16}, "reaction_energy_eV": {"HSE06": -0.07, "HISS": -0.07, "LC-ωPBE": -0.02, "r²SCAN": -0.14, "r²SCAN+rVV10": -0.1, "RPBE": -0.05}, "eV over the neutral dangling bond alone and H₂O in the gas": {"start": {"HSE06": 0.06, "HISS": -0.01, "LC-ωPBE": 0.04, "r²SCAN": -0.19, "r²SCAN+rVV10": -0.44, "RPBE": 0.56}, "top": {"HSE06": 1.23, "HISS": 1.27, "LC-ωPBE": 1.24, "r²SCAN": 0.93, "r²SCAN+rVV10": 0.69, "RPBE": 1.67}, "end": {"HSE06": -0.01, "HISS": -0.07, "LC-ωPBE": 0.01, "r²SCAN": -0.33, "r²SCAN+rVV10": -0.54, "RPBE": 0.51}}, "agreement_of_the_functionals": {"spread_of_the_barrier": "0.16 eV, or 14% of HSE06's barrier", "all_give_the_reaction_energy_one_sign": true}, "paths": {"HSE06": {"distance_along_it_angstrom": [0.0, 1.15, 2.27, 3.51, 4.75, 6.23, 7.43], "uncorrected_energy_eV": [0.0, 0.22, 1.18, 0.62, 0.24, -0.01, -0.07], "lengths_angstrom": {"Si177–O245": [2.27, 2.13, 1.91, 1.66, 1.6, 1.59, 1.59], "Si197–H247": [5.4, 5.33, 4.39, 3.67, 3.28, 2.49, 1.71], "O245–H247": [0.97, 0.97, 1.27, 1.99, 2.29, 2.98, 3.61]}}, "r²SCAN": {"distance_along_it_angstrom": [0.0, 1.08, 2.23, 3.57, 4.76, 6.14, 7.3], "uncorrected_energy_eV": [0.0, 0.19, 1.12, 0.47, 0.22, -0.04, -0.14], "lengths_angstrom": {"Si177–O245": [2.29, 2.15, 1.94, 1.67, 1.62, 1.59, 1.59], "Si197–H247": [5.44, 5.38, 4.41, 3.47, 3.07, 2.49, 1.68], "O245–H247": [0.97, 0.97, 1.28, 2.16, 2.26, 2.99, 3.61]}}}, "hydrogen's_vibrations_in_r²SCAN": {"moving_atoms_with_all_others_held": ["H247"], "harmonic_modes_per_cm": {"start": [652, 1198, 3495], "top": ["1116i", 817, 1588], "end": [492, 711, 1244]}, "zero_point_energy_to_add_eV": {"barrier": {"H": -0.182, "D": -0.129}, "reverse_barrier": {"H": -0.003, "D": -0.002}, "reaction_energy": {"H": -0.18, "D": -0.127}}}, "rates": {"about": "Estimates as (kT/h) exp(−barrier/kT), with any zero-point term above, and with no entropy or tunnelling. They are for atoms that already lie as at that end, so the supply of a reactant isn't in them. A barrier under 0.15 eV has none, nor has a path with no top between its ends, or an end that is held or that lies over a dip. The isotope ratio is from the harmonic partition functions of the modes above. An error of 0.1 eV is a factor of 18 at 125 °C, and of 6 at 400 °C.", "forward at 125 °C": {"log10_per_second": {"HSE06": 0.3, "HISS": -0.9, "LC-ωPBE": 0.0, "r²SCAN": 1.0, "r²SCAN+rVV10": 0.9, "RPBE": 1.2}, "spread_in_decades": 2.1, "rate_over_that_with_D_for_every_moving_H": 5.0}, "forward at 400 °C": {"log10_per_second": {"HSE06": 5.7, "HISS": 5.0, "LC-ωPBE": 5.5, "r²SCAN": 6.1, "r²SCAN+rVV10": 6.0, "RPBE": 6.2}, "spread_in_decades": 1.2, "rate_over_that_with_D_for_every_moving_H": 2.7}, "reverse at 125 °C": {"log10_per_second": {"HSE06": -2.9, "HISS": -4.0, "LC-ωPBE": -2.5, "r²SCAN": -3.0, "r²SCAN+rVV10": -2.6, "RPBE": -1.7}, "spread_in_decades": 2.3, "rate_over_that_with_D_for_every_moving_H": 1.2}, "reverse at 400 °C": {"log10_per_second": {"HSE06": 3.8, "HISS": 3.1, "LC-ωPBE": 4.0, "r²SCAN": 3.7, "r²SCAN+rVV10": 4.0, "RPBE": 4.5}, "spread_in_decades": 1.4, "rate_over_that_with_D_for_every_moving_H": 1.3}}, "electrons_in_HSE06": {"gap of Si, eV": 1.13, "start": {"iao_charges": {"O245": -0.69, "H246": 0.4, "H247": 0.39, "Si177": 1.16}, "hirshfeld_spins": {"Si177": 0.58, "N145": 0.1}, "localised orbitals over the valence edge of Si": [{"eV": -0.23, "spin": "up", "filling": 1.0, "largest_shares": {"Si177": 0.47, "N145": 0.12, "O245": 0.09}}]}, "top": {"iao_charges": {"O245": -0.69, "H246": 0.4, "H247": 0.16, "Si177": 1.39}, "hirshfeld_spins": {"O245": 0.33, "Si177": 0.26, "H247": 0.18, "N145": 0.08}, "localised orbitals over the valence edge of Si": [{"eV": -0.67, "spin": "up", "filling": 1.0, "largest_shares": {"H247": 0.21, "O245": 0.15, "Si177": 0.08, "N145": 0.07}}]}, "end": {"iao_charges": {"O245": -0.85, "H246": 0.39, "H247": 0.0, "Si177": 1.65}, "hirshfeld_spins": {"H247": 0.34, "N148": 0.21, "Si197": 0.12, "N145": 0.06}, "localised orbitals over the valence edge of Si": [{"eV": 1.05, "spin": "down", "filling": 0.0, "largest_shares": {"H247": 0.43, "N148": 0.18}}]}}, "ends_in_HSE06": {"start": [{"atom": "O245", "bonds_angstrom": {"H246": 0.963, "H247": 0.97}, "bond_angles_degrees": [106.1]}, {"atom": "H246", "bonds_angstrom": {"O245": 0.963}}, {"atom": "H247", "bonds_angstrom": {"O245": 0.97}}, {"atom": "Si177", "bonds_angstrom": {"O224": 1.65, "N136": 1.768, "N145": 1.792}, "bond_angles_degrees": [99.5, 103.7, 104.0]}], "end": [{"atom": "O245", "bonds_angstrom": {"H246": 0.968, "Si177": 1.588}, "bond_angles_degrees": [122.5]}, {"atom": "H246", "bonds_angstrom": {"O245": 0.968}}, {"atom": "H247", "bonds_angstrom": {"Si197": 1.714}}, {"atom": "Si177", "bonds_angstrom": {"O245": 1.588, "O224": 1.623, "N145": 1.727, "N136": 1.727}, "bond_angles_degrees": [103.4, 107.0, 107.6, 108.9, 112.0, 116.9]}]}, "near_atoms_in_HSE06_angstrom": {"start": {"H247": [0.88, 1.28, 0.04], "O245": [1.18, 0.91, -0.81], "Si177": [0.83, -1.31, -0.43], "H246": [2.14, 0.97, -0.81], "O230": [0.34, 1.38, 1.74], "O231": [-1.41, 1.85, -1.33], "O220": [-1.91, -1.51, -1.31], "N136": [0.64, -1.62, -2.17], "O224": [2.48, -1.2, -0.36], "H168": [-1.58, -2.09, 1.18], "N145": [0.46, -2.89, 0.32], "H174": [0.31, 2.05, -2.29], "Si204": [-1.1, 1.32, 2.47], "Si184": [-0.96, -1.37, -2.63], "Si206": [-1.73, 2.82, -0.05], "Si205": [1.6, 1.27, 2.72], "N163": [2.27, -0.31, 2.89], "N149": [2.9, 1.83, 1.8], "N169": [-0.43, 3.79, 0.59], "N173": [0.62, 2.55, -3.11], "Si196": [3.24, -2.63, -0.56], "Si190": [1.24, -3.17, -2.65], "Si197": [1.53, -3.94, 1.26], "O239": [2.52, -3.5, -1.72], "N148": [3.15, -3.26, 1.07], "N138": [3.39, 2.39, -2.51], "Si217": [2.16, -1.23, 4.32], "Si180": [3.22, 3.76, -1.45], "N127": [0.91, -4.63, 2.76], "N132": [2.19, -2.92, 4.18], "Si200": [0.65, -3.67, 4.22]}, "top, those over 0.1 Å from the start": {"H247": [0.0, 0.0, 0.0], "O245": [0.85, 0.58, -0.75], "Si177": [0.92, -1.31, -0.52], "H246": [1.42, 1.01, -0.09]}, "end, those over 0.1 Å from the start": {"H247": [1.69, -2.35, 2.11], "O245": [0.04, -0.09, -0.17], "Si177": [0.85, -1.4, -0.56], "H246": [0.35, 0.54, 0.5], "O230": [0.35, 1.49, 1.81], "N136": [0.63, -1.66, -2.26], "H168": [-1.61, -2.05, 1.1], "N145": [0.4, -2.86, 0.24], "Si197": [1.47, -3.84, 1.29]}}, "other_routes_in_r²SCAN": ["Its top lies 0.14 eV over the given one's."], "run_times": ["r²SCAN relaxation in our DFT code (244 atoms): 43 s on 16 vCPUs (AMD EPYC).", "r²SCAN single point with a search for lower states in our DFT code, 5 runs (243 to 246 atoms): 87 to 508 s each on 16 vCPUs (AMD EPYC, AMD EPYC 9R45, Intel Xeon).", "sketches of the reaction's routes from a model of springs: 4 s on 2 vCPUs (Intel Xeon).", "searches for saddles and their ends with a learned potential, and not DFT (246 atoms): 122 s on one shared H100.", "r²SCAN single point in our DFT code, 3 runs (246 atoms): 130 to 155 s each on 16 vCPUs (AMD EPYC, AMD EPYC 9755, Intel Xeon).", "r²SCAN relaxation of a reaction's end in our DFT code, 7 runs (243 to 246 atoms): 114 to 532 s each on 16 vCPUs (AMD EPYC, Intel Xeon).", "r²SCAN elastic band in our DFT code, 2 runs (246 atoms): 2,060 to 8,108 s each on 16 vCPUs (AMD EPYC, Intel Xeon).", "HSE06 relaxation in our DFT code (244 atoms): 251 s on 16 vCPUs (AMD EPYC).", "HSE06 single point with a search for lower states in our DFT code (244 atoms): 364 s on 32 vCPUs (AMD EPYC).", "HSE06 relaxation of a reaction's end in our DFT code, 2 runs (246 atoms): 962 to 1,571 s each on 16 vCPUs (Intel Xeon, Intel Xeon 6975P-C).", "HSE06 elastic band in our DFT code (246 atoms): 267 s on one H100.", "HSE06 single point with a search for lower states in our DFT code, 4 runs (243 to 246 atoms): 36 to 40 s each on one H100.", "HSE06 relaxation of a reaction's end in our DFT code (243 atoms): 20 s on one H100.", "HISS single point with a search for lower states in our DFT code, 4 runs (243 to 246 atoms): 44 to 66 s each on one H100.", "HISS single point with a search for lower states in our DFT code (244 atoms): 365 s on 32 vCPUs (AMD EPYC).", "RPBE single point with a search for lower states in our DFT code, 5 runs (243 to 246 atoms): 56 to 305 s each on 16 vCPUs (AMD EPYC, Intel Xeon).", "r²SCAN+rVV10 single point with a search for lower states in our DFT code, 5 runs (243 to 246 atoms): 101 to 436 s each on 16 vCPUs (AMD EPYC, AMD EPYC 9R45, Intel Xeon).", "LC-ωPBE single point with a search for lower states in our DFT code, 4 runs (243 to 246 atoms): 60 to 76 s each on one H100.", "LC-ωPBE single point with a search for lower states in our DFT code (244 atoms): 57 s on one H200.", "r²SCAN displacements of hydrogen in our DFT code, 3 runs (246 atoms): 270 to 1,183 s each on 16 vCPUs (AMD EPYC, Intel Xeon)."]}